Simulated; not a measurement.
{"formula": "Sr2WO5", "space_group": "Cmcm", "property": "large polarons", "method": {"name": "r²SCAN, by Fröhlich's model and Feynman's solution of it, from the band masses, the Born charges and the vibrations at Γ", "program": "dft", "known_error": "In our tests on six simple semiconductors and halides, the electrons' coupling lay within 20% of the value that follows from measurements in five (listed by Devreese, arXiv:cond-mat/0004497) and was half of it in CuCl (whose measured phonon we took from memory), and holes, edges of d or f bands and compounds of Pb, Bi or Po weren't tested."}, "notes": ["Spin–orbit coupling is left out. Where an edge is made of the levels of W, other than s levels, it can change that carrier's mass severalfold, and the other values change with the mass.", "Masses are in electron masses, at the polar phonons' energy from each band edge, and α is the Fröhlich coupling. The model leaves out short-range forces, which can trap a carrier whatever its α.", "Here k is in the reciprocal vectors of the cell that is given.", "The remaining notes are on the crystal's structure and ground state.", "In a wide-gap oxide of Ti, V, Nb, Ta, Mo or W, the gap in r²SCAN is typically 0 to 15% below the measured edge of absorption, by our tests."], "caution": "Some of these results are doubtful; see the notes after them.", "values": {"electron_frohlich_coupling": null, "electron_polaron_binding_meV": null, "electron_polaron_mass_m_e": null, "hole_frohlich_coupling": null, "hole_polaron_binding_meV": null, "hole_polaron_mass_m_e": null, "mean_longitudinal_polar_phonon_meV": null}, "structure": {"cell": {"a": 3.971, "b": 12.324, "c": 10.93}, "sites": [["Sr", "8f", 0, 0.1408, 0.0697], ["W", "4c", 0, 0.8449, 0.25], ["O", "4c", 0, 0.3286, 0.25], ["O", "8f", 0, 0.0497, 0.6292], ["O", "8f", 0, 0.2647, 0.6194]], "relaxed_in": "r²SCAN", "starting_structure": "a calculated one from the Alexandria database"}, "ground_state": {"method": "r²SCAN", "program": "dft", "energy_above_hull_meV_per_atom": 161, "magnetic_order": "none"}, "notes_on_the_results": {"notes": ["A vibration at Γ is imaginary, at 242i cm⁻¹, so the crystal would distort. That vibration's kinetic energy is 47% O and 47% W.", "ε∞ is 3.72. What follows is for the undistorted crystal, and leaves out any vibration that stays imaginary with the long wave's own field. By the others, 1/ε∞ − 1/ε₀, as a mean over directions, is 0.405, which is over 1/ε∞, as it can be only in an unstable crystal. The longitudinal polar modes that screen most lie between 2 and 93 meV. One mean stands for them only roughly. Of all this, only ε∞ counts as a value.", "Electrons, at Γ: the conductivity mass is 2.6, and α uses ⟨√m⟩² = 2.9. Summed over the polar modes, α is 22.74, and with a mean phonon of 19 meV the length √(ħ/2mω) is 8.3 Å. The polaron is bound by 1100 meV, and its mass is 29000. With the band's anisotropy, the coupling is taken to add to the polaron's mass as α = 27.80 would in a round band. By direction and band, the masses run from about 1.8 to 7.6 or more, so one mass stands for them only roughly. The polaron's binding and mass are unsure, since so strongly coupled a carrier may well trap itself and hop, which a large polaron's model doesn't describe. None of these numbers for the electrons counts as a value, since the crystal would distort, and since in r²SCAN another valley at a point near k = (0.13, 1, 0), or a flat stretch of the band, lies within 0.05 eV of their edge, and the model leaves that out.", "Holes, at the zone-boundary point k = (0.5, 0.5, 0): the conductivity mass is 5.4, and α uses ⟨√m⟩² = 7.9. Summed over the polar modes, α is 31.78, and with a mean phonon of 22 meV the length √(ħ/2mω) is 4.7 Å. The polaron is bound by 2370 meV, and its mass is 510000. With the band's anisotropy, the coupling is taken to add to the polaron's mass as α = 46.89 would in a round band. By direction and band, the masses run from about 3.1 to 40 or more, so one mass stands for them only roughly. The polaron's binding and mass are unsure, since so strongly coupled a carrier may well trap itself and hop, which a large polaron's model doesn't describe. Another valley at Γ, 0.11 eV further from the gap, is left out. None of these numbers for the holes counts as a value, since the crystal would distort.", "The remaining notes are on the crystal's structure and ground state.", "The crystal lies 161 meV per atom above another structure of this formula, one from our own calculations in space group C2/m.", "Another structure of this formula, one from the Materials Project in space group Pnma, lies 148 meV per atom below the crystal."]}, "run_times": {"this_property": ["r²SCAN DFPT Γ-point phonons, permittivity and Born charges with their ground state (16 atoms, 48 k-points, further k-points of its own for the field's response): 74 s on 16 vCPUs (Intel Xeon).", "r²SCAN single point with band energies, 2 runs (16 atoms, 48 k-points): 8 s (bands at 56 k-points) and 11 s (bands at 91 k-points) on 16 vCPUs (Intel Xeon).", "r²SCAN single point with band energies, 5 runs (16 atoms, 48 k-points): from 6 s (bands at 4 k-points) to 20 s (bands at 11 k-points) on 4 vCPUs, summing to 74 s.", "Together these used 30 vCPU-minutes."]}}